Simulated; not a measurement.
{"formula": "ScHfNi2Sb2", "space_group": "I-42d", "property": "electric field gradients and quadrupole couplings", "method": {"name": "r²SCAN", "program": "our DFT code", "known_error": "In our tests on 74 crystals, 83 quadrupole couplings of various elements lay typically 10% from the measured ones, and within 25% four times in five, though small ones can be far off."}, "notes": ["The gradients are for atoms at rest. Vzz is the tensor's principal value of largest size. A coupling is the size of eQVzz/h, for the isotope's tabulated quadrupole moment Q (Stone, IAEA, INDC(NDS)-0833, 2021).", "Spin–orbit coupling is left out, which can move the gradients at and beside Hf and Sb. In our tests it moved some heavy elements' by next to nothing, and Bi's in Bi₂Se₃ by over half.", "The gradient at Ni is less sure than the known error says. In our repeats of gradients over 0.3 × 10²¹ V/m² that passed our other checks, our DFT code's and VASP's sizes differed by over a quarter at 17 of 48 sites of Ni and 12 of 44 of Ir, against 4% of all others."], "caution": "Some of these results are doubtful; see the notes after them.", "structure": {"cell": {"a": 6.073, "c": 12.15}, "sites": [["Sc", "4a", 0, 0, 0], ["Hf", "4b", 0, 0, 0.5], ["Ni", "8d", 0.2581, 0.25, 0.125], ["Sb", "8c", 0, 0, 0.2479]], "relaxed_in": "r²SCAN", "starting_structure": "a guess, made by putting other elements into another crystal's structure, and relaxing or resizing it with learned potentials"}, "values": {"sites": {"Sc": {"Vzz_1e21_V_per_m2": 0.09, "asymmetry": 0.0, "isotope": "45Sc", "quadrupole_coupling_size_MHz": 0.452, "highest_NQR_line_MHz": 0.097}, "Hf": {"Vzz_1e21_V_per_m2": -0.42, "asymmetry": 0.0, "isotope": "177Hf", "quadrupole_coupling_size_MHz": 34.2, "highest_NQR_line_MHz": 7.33}, "Ni": {"Vzz_1e21_V_per_m2": 1.3, "asymmetry": 0.97, "isotope": "61Ni", "quadrupole_coupling_size_MHz": 5.09, "highest_NQR_line_MHz": 2.91}, "Sb": {"Vzz_1e21_V_per_m2": -1.35, "asymmetry": 0.66, "Vzz_axis": "at right angles to c", "isotope": "121Sb", "quadrupole_coupling_size_MHz": 17.7, "highest_NQR_line_MHz": 4.95}}}, "ground_state": {"method": "r²SCAN", "program": "our DFT code", "energy_above_hull_meV_per_atom": 14, "magnetic_order": "none"}, "notes_on_the_results": {"notes": ["By Löwdin's projections, Sb's p orbital along the axis of Vzz holds 1.31 electrons, and the two across it 1.28 each on average. These counts move charge from anions to cations, so they compare only between sites with like neighbours, and to about 0.03 electron. In our tests an imbalance of under 0.2 electron followed the gradient poorly.", "At Sc, Hf and Ni, a coarser mesh of k-points may change the gradient by up to a quarter, or by 0.04 × 10²¹ V/m² where it is small.", "Where the asymmetry is near 1, Vzz's sign and axis say little."]}, "run_times": {"this_property": ["Our DFT code, r²SCAN single point with electric field gradients (12 atoms, 864 k-points): 20 s on 16 vCPUs (AMD EPYC).", "Our DFT code, r²SCAN single point with electric field gradients (12 atoms, 392 k-points): 44 s on 4 vCPUs (AMD EPYC).", "Our DFT code, r²SCAN single point (12 atoms, 392 k-points): 67 s on 4 vCPUs (AMD EPYC).", "Together these used 13 vCPU-minutes."]}}